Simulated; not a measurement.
{"formula": "NdB2C2", "space_group": "P4/mbm", "property": "electric field gradients and quadrupole couplings", "method": {"name": "r²SCAN", "program": "our DFT code", "known_error": "In our tests on 74 crystals, 83 quadrupole couplings of various elements lay typically 10% from the measured ones, and within 25% four times in five, though small ones can be far off."}, "notes": ["The gradients are for atoms at rest. Vzz is the tensor's principal value of largest size. A coupling is the size of eQVzz/h, for the isotope's tabulated quadrupole moment Q (Stone, IAEA, INDC(NDS)-0833, 2021).", "In our tests on five metals of lanthanides with 4f in the core, each relaxed in both codes, our DFT code's and VASP's gradients at atoms other than the lanthanide and Pt differed by up to a quarter, and small ones and their asymmetries by more.", "Any hyperfine field from the 4f moments of Nd is left out.", "The remaining notes are on the crystal's structure and ground state.", "Nd is calculated as trivalent, with its 4f electrons held in the core, so their moment and levels are left out. Its PAW file is pslibrary's, regenerated with an added f projector that was set by agreement with VASP."], "caution": "Some of these results are doubtful; see the notes after them.", "structure": {"cell": {"a": 5.379, "c": 3.835}, "sites": [["Nd", "2a", 0, 0, 0], ["B", "4h", 0.1378, 0.6378, 0.5], ["C", "4h", 0.3391, 0.8391, 0.5]], "relaxed_in": "r²SCAN", "starting_structure": "a measured one from the Crystallography Open Database"}, "values": {"sites": {"Nd": {"Vzz_1e21_V_per_m2": null}, "B": {"Vzz_1e21_V_per_m2": 1.62, "asymmetry": 0.24, "Vzz_axis": "along c", "isotope": "11B", "quadrupole_coupling_size_MHz": 1.59, "highest_NQR_line_MHz": 0.803}, "C": {"Vzz_1e21_V_per_m2": 2.11, "asymmetry": 0.16}}}, "ground_state": {"method": "r²SCAN", "program": "our DFT code", "energy_above_hull_meV_per_atom": 0, "magnetic_order_without_4f_moments": "none"}, "notes_on_the_results": {"notes": ["In 10²¹ V/m², Vzz comes out as −2.69 (asymmetry 0.00) at Nd. That isn't given as a value, since the 4f electrons are frozen as a round shell, which leaves out their own gradient.", "By Löwdin's projections, B's p orbital along the axis of Vzz holds 0.74 electrons, and the two across it 0.80 each on average. These counts move charge from anions to cations, so they compare only between sites with like neighbours, and to about 0.03 electron. In our tests an imbalance of under 0.2 electron followed the gradient poorly.", "At C, a coarser mesh of k-points may change the gradient by up to a quarter, or by 0.04 × 10²¹ V/m² where it is small."]}, "run_times": {"this_property": ["Our DFT code, r²SCAN single point with electric field gradients (10 atoms, 3,564 k-points): 4 s on 16 vCPUs (AMD EPYC).", "Our DFT code, r²SCAN single point with electric field gradients (10 atoms, 1,584 k-points): 15 s on 4 vCPUs (Intel Xeon).", "Our DFT code, r²SCAN single point (10 atoms, 784 k-points): 11 s on 4 vCPUs (AMD EPYC).", "Together these used 2.8 vCPU-minutes."]}}